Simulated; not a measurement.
{"formula": "Ag2Ga2TeSe3", "space_group": "C2", "property": "point defect", "of": {"defect": "Se vacancy", "site": ["Se", "4c", 0.251, 0.2306, 0.286]}, "method": {"name": "DD-RSH-CAM supercell at one k-point, with the atoms held where r²SCAN+rVV10 left them after a search in PBEsol, and corrected for its size", "program": "VASP 6.6.1, with our DFT code for the band gap and the permittivities, and pydefect 0.10.1 for the correction", "known_error": "Seven anion vacancies' levels were 0.2 eV from measured ones on average."}, "notes": ["Charges from +2 to −2 were calculated, in a supercell of 48 atoms whose images lie 11.1 Å apart. There, at one mean-value k-point, away from Γ, VASP relaxed 14 defect structures with PBEsol, and then, with r²SCAN+rVV10, the best at each charge that the defect held. A relaxation stops, often at its first step in the second functional, once it is predicted to gain under 4 meV more in the first or 8 meV in the second, and that gain is counted. One that runs out of steps may have up to 50 meV left. The size correction (after Kumagai and Oba) uses a static permittivity of 10.8 to 11.1 by axis. Of two sites it is on the one that is lowest at a charge of +2, by 0.07 eV in PBEsol. Its other charges were started only there, and on another site its levels may differ.", "VASP then ran DD-RSH-CAM on six of the defect's structures and on the perfect cell, with the atoms held. Those are the states that were stable in r²SCAN or might become so, and the hybrid hasn't tested any other charge. The valence-band top is the perfect cell's highest level, moved by r²SCAN's step from its k-point to the true top, and the gap of 1.8 eV is DD-RSH-CAM's by our DFT code. These values leave out spin–orbit coupling, which narrows the ground state's gap by 0.07 eV. DD-RSH-CAM's share of exact exchange falls from 100% at short range to 12% at long range, which is the inverse of the crystal's electronic permittivity, and is half way between at 0.4 Å.", "Only the nearest neighbours are listed, so longer bonds may be left out.", "The remaining notes are on the crystal's structure and ground state.", "r²SCAN+rVV10 puts Cu's and Ag's filled d levels too high, so such a compound's gap is typically 0.6 to 1.1 eV too narrow, and can close."], "caution": "Some of these results are doubtful; see the notes after them.", "structure": {"cell": {"a": 12.629, "b": 6.01, "c": 6.144, "beta": 117.71}, "sites": [["Ag", "4c", 0.1343, 0, 0.8754], ["Ga", "4c", 0.1276, 0.4748, 0.3867], ["Te", "2a", 0, 0.7146, 0], ["Se", "2b", 0, 0.2561, 0.5], ["Se", "4c", 0.251, 0.2306, 0.286]], "relaxed_in": "r²SCAN+rVV10", "starting_structure": "a calculated one from the Materials Project"}, "values": {"host_band_gap_eV": 1.75, "stable_charges": [2, 0, -1, -2], "transition_levels": [{"charges": "+2/0", "above_valence_band_eV": 0.59, "below_conduction_band_eV": 1.16}, {"charges": "0/-1", "above_valence_band_eV": 1.31, "below_conduction_band_eV": 0.44}, {"charges": "-1/-2", "above_valence_band_eV": 1.69, "below_conduction_band_eV": 0.06}]}, "ground_state": {"method": "r²SCAN+rVV10", "program": "our DFT code", "energy_above_hull_meV_per_atom": 12, "magnetic_order": "none"}, "notes_on_the_results": {"notes": ["As the Fermi level rises through the gap, the defect's charge goes from +2 to 0, then −1, then −2. (+2/0) lies 0.59 eV above the valence-band top and 1.16 eV below the conduction-band bottom. It takes more than one electron at once (negative U), and there the charge +1 lies 0.76 eV higher. (0/−1) lies 1.31 eV above the valence-band top and 0.44 eV below the conduction-band bottom. (−1/−2) lies 1.69 eV above the valence-band top and 0.06 eV below the conduction-band bottom.", "Counting from the valence-band top, the study from r²SCAN+rVV10's energies, in HSE06's gap of 1.4 eV, has (+2/0) at 0.19 eV; (0/−1) at 1.05 eV. That puts (+2/0) 1.17 eV and (0/−1) 0.32 eV below HSE06's conduction-band bottom.", "At a charge of +2, one Ga atom nearby moves 1.0 Å away from the site, and then has 2 Se at 2.34 to 2.37 Å and 1 Te at 2.55 Å, while one other Ga atom moves 0.9 Å away from the site. At a charge of 0, one Ag atom nearby moves 1.4 Å towards the site, and then has 1 Ag at 2.68 Å, 1 Te at 2.81 Å, 2 Ga at 2.82 to 2.85 Å and 1 Se at 2.99 Å, while one other Ag atom moves 1.3 Å towards the site. At a charge of −1, with one unpaired electron and 59% of the atoms' spin on two Ga, one Te and one Se, one Ag atom nearby moves 1.3 Å towards the site, and then has 1 Ag at 2.68 Å, 2 Ga at 2.78 Å, 1 Te at 2.81 Å and 1 Se at 3.01 Å, while one other Ag atom moves 1.3 Å towards the site. At a charge of −2, one Ag atom nearby moves 1.3 Å towards the site, and then has 1 Ag at 2.69 Å, 2 Ga at 2.72 Å, 1 Te at 2.82 Å and 1 Se at 3.04 Å, while one other Ag atom moves 1.3 Å towards the site.", "That near the conduction-band bottom, and at so high a charge, (−1/−2) may not lie in the gap at all, given the error of the correction for the cell's size."]}, "run_times": {"this_property": ["Our DFT code, r²SCAN DFPT permittivity and Born charges with their ground state (8 atoms, 120 k-points, 7×7×7 k-mesh for the density and further k-points of its own for the field's response): 8.1 min on 4 vCPUs (AMD EPYC).", "Our DFT code, RPA@r²SCAN dielectric matrix at one q-point with its ground state (8 atoms, 4 k-points, 861 empty bands, 150 eV screening cutoff): 16 s on 16 vCPUs (AMD EPYC).", "Our DFT code, DD-RSH-CAM single point (8 atoms, 75 k-points): 1.7 min on 16 vCPUs (AMD EPYC).", "Our DFT code, DD-RSH-CAM's screened stand-in single point with band energies (8 atoms, 75 k-points, bands at 2 k-points): 2.2 min on 16 vCPUs (AMD EPYC).", "Our DFT code, r²SCAN single point, 2 runs (8 atoms): 11 s (48 k-points) and 19 s (200 k-points) on 4 vCPUs.", "Our DFT code, r²SCAN single point with band energies, 3 runs (8 atoms): from 8 s (120 k-points, bands at 5 k-points) to 81 s (120 k-points, bands at 194 k-points) on 4 vCPUs, summing to 1.7 min.", "Our DFT code, HSE06 single point with band energies (8 atoms, 75 k-points, bands at 2 k-points): 1.7 min on 16 vCPUs (AMD EPYC).", "Our DFT code, r²SCAN DFPT Γ-point phonons, permittivity and Born charges with their ground state (8 atoms, 120 k-points, 7×7×7 k-mesh for the density and further k-points of its own for the field's response): 2.9 min on 16 vCPUs (AMD EPYC).", "pydefect, finite-size charge corrections, 24 runs: 2 to 3 s each on 4 vCPUs, summing to 60 s.", "Its runs, timed or not, include those on the perfect crystal, and the semilocal search for the defect's structures."]}}